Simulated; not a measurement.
{"molecule": "Si(O)MeCl", "what": "The cross section and rate for the ionisation of chloro(methyl)oxosilicon by electrons, with its polarisability, in the gas", "formula": "CH3ClOSi", "ligands": {"Me": "methyl"}, "about": "Each species is calculated as one molecule in vacuum, in its lowest form found. Molecules are chosen to fill series, and some have never been made.", "series": ["The ions of SiOClX, in the gas", "The ions of Si(O)MeX, in the gas"], "method": {"structure": "The lowest form found of the neutral, a singlet, from starts that the learned potential OrbMol-v2 proposed. It was relaxed in ωB97X-D3(BJ), in PySCF.", "cross_section": "The binary-encounter-Bethe (BEB) model of Kim and Rudd (Phys. Rev. A 50, 3954), a formula with no fitted constant, on the binding and kinetic energies of Hartree–Fock orbitals from PySCF 2.15.1. Those are in def2-TZVP. The level with the largest share (98%) of the orbital that ωB97X-D3(BJ)'s ion lacks is moved to ωB97M-V's vertical ionisation energy, as is any that lies above that, and the others keep Hartree–Fock's energies, which are often too deep. The rates depend strongly on those levels, so they're rougher than the peak. It's the total over all the ions that a collision gives, but leaves out excitation followed by autoionisation. Orbitals of like energies are listed together. Atoms beyond Ne have that basis uncontracted, and SBKJC core potentials, after Huo and Kim (Chem. Phys. Lett. 319, 576). Ionisation from those cores is left out.", "on_G₀W₀'s_levels": "The same sum, on ωB97X-D3(BJ)'s orbitals in that basis, with their binding energies from PySCF's G₀W₀ (density-fitted, by analytic continuation), and with no level moved. Each estimates a band of the photoelectron spectrum, without spin–orbit coupling, though beyond about 20 eV a real band often breaks up into satellites. Levels that DFT puts deeper than 40 eV only keep DFT's energies, and are marked so. A level's make-up is Löwdin's, in the free atoms' orbitals.", "dipole_and_polarisability": "ωB97M-V without its VV10 term, in PySCF, with all electrons in x2c-TZVPPall and diffuse functions. The polarisability is the electronic part alone, from the dipole in small static fields."}, "checks_against_measurements": ["On 13 measured peak cross sections of main-group molecules (etchants, CO2 and halides of Si, Ga, Ge and Sn), BEB on Hartree–Fock's levels is off by a mean of 1.54 Å² (20.6%), and it misses the limits that were set beforehand (20% in values, 50% in their differences, and 85% of those with the right sign). Its mean signed error is -9.8%, and its largest is 3.71 Å². Its differences between related molecules are 38% off, and 10 of the 11 that are clearly not zero have the right sign. On those 13, BEB on G₀W₀'s levels is off by 22.7%, and misses the limits too. On 7 more (alcohols, oxides of nitrogen and C2H2), which are too few to judge, the two are off by 12.5% and 20.6%, or 16.1% and 19.5% with a rough value for SiMe4.", "The rates, and the cross sections away from the peak, aren't checked.", "On 240 measured photoelectron bands up to 20 eV, of 50 small closed-shell molecules with no metal (matched in order), G₀W₀ is off by a mean of 0.24 eV (1.6%) and at most 1.0 eV, which passes the limit of 3% that was set beforehand. On 58 measured first bands of closed shells, many with heavy atoms, G₀W₀ is off by a mean of 0.15 eV (1.3%) and at most 0.5 eV, which passes the limit of 3% that was set beforehand. Radicals' aren't checked.", "On 16 measured polarisabilities (of hydrides, halides, three metallocenes and OsO4), ωB97M-V is off by a mean of 0.31 Å³ (3.6%), which passes the limit of 6% that was set beforehand, as do its trends. It had no case like this one, so this counts as unchecked."], "vertical_ionisation_energy_eV": {"ωB97M-V": 10.6, "PBE0-D3(BJ)": 10.49, "r²SCAN-D4": 10.47, "B2GP-PLYP-D3(BJ)": 10.72, "CCSD(T)": 10.78}, "Hartree–Fock_orbitals_[binding_eV,kinetic_eV,electrons]": [[12.1, 52.7, 2, "moved to the ionisation energy"], [12.2, 47.5, 2], [13.1, 32.6, 2], [14.0, 23.5, 2], [14.4, 45.2, 2], [15.0, 27.5, 2], [16.6, 26.0, 4], [18.1, 24.7, 2], [27.1, 32.4, 2], [30.8, 15.6, 2], [33.9, 70.3, 2], [306.3, 435.8, 2], [557.9, 794.6, 2]], "BEB_cross_section_Å²": {"12 eV": 0.118, "15 eV": 0.771, "20 eV": 2.89, "30 eV": 6.14, "50 eV": 8.97, "70 eV": 9.67, "100 eV": 9.51, "200 eV": 7.63, "500 eV": 4.5, "1000 eV": 2.73}, "its_peak": {"eV": 78, "Å²": 9.71}, "BEB_rate_coefficient_for_Maxwellian_electrons_m³_per_s": {"kT = 2 eV": {"value": 1.2e-16, "with_the_methods'_highest_and_lowest_ionisation_energies": [1.1e-16, 1.2e-16]}, "kT = 3 eV": {"value": 1.2e-15, "with_the_methods'_highest_and_lowest_ionisation_energies": [1.2e-15, 1.3e-15]}, "kT = 5 eV": {"value": 9.9e-15, "with_the_methods'_highest_and_lowest_ionisation_energies": [9.8e-15, 1e-14]}, "kT = 10 eV": {"value": 6e-14, "with_the_methods'_highest_and_lowest_ionisation_energies": [5.9e-14, 6e-14]}}, "on_G₀W₀'s_levels": {"G₀W₀_levels_[binding_eV,kinetic_eV,electrons,make-up]": [[10.9, 54.8, 2, "81% O 2p"], [11.4, 48.6, 2, "75% O 2p"], [12.2, 42.7, 2, "40% O 2p, 38% Cl 3p"], [13.2, 39.1, 2, "50% Cl 3p, 36% O 2p"], [13.3, 23.5, 2, "81% Cl 3p"], [14.2, 26.0, 2, "40% Cl 3p, 28% C 2p"], [15.7, 26.1, 4, "57% C 2p, 32% H 1s"], [16.9, 23.8, 2, "39% Cl 3p"], [24.0, 33.2, 2, "51% C 2s, 34% H 1s"], [26.2, 18.3, 2, "77% Cl 3s"], [28.6, 68.0, 2, "70% O 2s"], [280.3, 435.4, 2, "99% C 1s", "DFT's"], [521.6, 793.9, 2, "100% O 1s", "DFT's"]], "BEB_cross_section_Å²": {"12 eV": 0.125, "15 eV": 1.07, "20 eV": 3.52, "30 eV": 7.06, "50 eV": 10.0, "70 eV": 10.7, "100 eV": 10.5, "200 eV": 8.31, "500 eV": 4.87, "1000 eV": 2.95}, "its_peak": {"eV": 75, "Å²": 10.7}, "BEB_rate_coefficient_for_Maxwellian_electrons_m³_per_s": {"kT = 2 eV": 1.5e-16, "kT = 3 eV": 1.6e-15, "kT = 5 eV": 1.2e-14, "kT = 10 eV": 6.9e-14}, "agreement": "Its first level, at 10.92 eV, is 3% above ωB97M-V's vertical ionisation energy. Its peak is 11% above that on Hartree–Fock's levels, and its rate at kT = 3 eV is 25% above theirs."}, "in_ωB97M-V": {"dipole_moment_D": 4.36, "mean_polarisability_Å³": 7.96}, "atoms_in_ωB97X-D3(BJ)_Å": "Si 0.000 0.000 0.000; O 0.252 1.228 -0.843; C -1.247 -1.330 -0.273; H -1.819 -1.128 -1.178; H -1.920 -1.383 0.586; H -0.745 -2.297 -0.358; Cl 1.049 -0.424 1.681", "run_times": ["ωB97X-D3(BJ) relaxations of a neutral species, with its vibrations, and its single points in four functionals and with spin–orbit coupling, and its ions at that structure, its Hartree–Fock orbitals and its dipole in small fields, in PySCF (7 atoms): 290 s on 4 vCPUs (AMD EPYC).", "ωB97X-D3(BJ) single points of a neutral and its cation, with the neutral's Hartree–Fock orbitals and G0W0 levels, in PySCF (7 atoms): 36 s on 4 vCPUs (AMD EPYC)."]}